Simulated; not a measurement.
{"formula": "CeO2", "space_group": "Fm-3m", "property": "the gap and the moments in a hybrid functional", "method": {"name": "a hybrid functional, starting from the crystal as relaxed in r²SCAN", "program": "dft", "settings": {"hybrid": "PBE0"}, "run_in": "PBE0", "as_run": ["The DFT code calculated the crystal as relaxed in r²SCAN, with no atom moved, in PBE0, which has 25% exact exchange at every range, with the rest of exchange and correlation from PBE."], "in_general": "Bands and any moments are made self-consistent in the hybrid from the ground state's magnetic order, with atoms held and without spin–orbit coupling. The less a crystal screens, the more exact exchange it needs. In our tests against 125 nonmagnetic solids' measured gaps, HSE06 was mostly nearer where PBE0 gave under 5 eV, which averaged 0.5 too wide. PBE0 was nearer above. Beyond 6.5 eV both fell short. The DFT code gives the levels and the moments, and our own scripts find the band edges among them."}, "notes": ["The DFT code calculated the crystal as relaxed in r²SCAN, with no atom moved, in PBE0, which has 25% exact exchange at every range, with the rest of exchange and correlation from PBE."], "structure": {"cell": {"a": 5.438}, "sites": [["Ce", "4a", 0, 0, 0], ["O", "8c", 0.25, 0.25, 0.25]], "relaxed_in": "r²SCAN", "starting_structure": "a measured one from the Crystallography Open Database"}, "values": {"band_gap_by_PBE0_in_eV": 4.29}, "notes_on_the_results": {"notes": ["Band gap (PBE0): 4.29 eV, indirect, from a point near k = (0.53, 0.53, 0) to L. The least direct gap is 4.44 eV, at a point near k = (0.56, 0.56, 0). r²SCAN's own gap is 2.20 eV, and its least direct gap is 2.30 eV. Here k is in the reciprocal axes of the conventional cell."]}, "run_times": {"this_calculation": ["PBE0 single point with band energies (3 atoms, 6×6×6 k-mesh, bands at 4 k-points): 7 s on 16 vCPUs (Intel Xeon)."]}}